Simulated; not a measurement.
{"formula": "Sc3CS2", "space_group": "Immm", "property": "plasma frequency and Fermi velocity", "method": {"name": "r²SCAN", "program": "The DFT code and BoltzTraP2 26.3.1", "known_error": "In our tests on 28 metals, its plasma frequencies missed the measured ones by 13% in the median and were mostly too high, most of all in the magnets Fe and FeSn, at 1.7 and 2.6 times the measured."}, "notes": ["BoltzTraP2 interpolated the bands from 408 irreducible k-points. The sums over the Fermi surface are at 300 K, without spin–orbit coupling. The plasma frequency is Drude's, unscreened. All electrons are taken to have one mean free path λ, which isn't calculated. Correlations that make electrons heavier are left out."], "values": {"plasma_frequency_eV": 4.04, "rms_fermi_velocity_1e5_m_per_s": 6.02, "resistivity_times_mean_free_path_1e-16_ohm_m2": 18.7, "lowest_plasma_frequency_eV": 3.64, "highest_plasma_frequency_eV": 4.61, "resistivity_times_mean_free_path_along_best_axis_1e-16_ohm_m2": 15.3, "resistivity_times_mean_free_path_along_worst_axis_1e-16_ohm_m2": 21.3}, "structure": {"cell": {"a": 3.489, "b": 5.043, "c": 10.974}, "sites": [["Sc", "2a", 0, 0, 0], ["Sc", "4i", 0, 0, 0.3621], ["C", "2d", 0.5, 0, 0.5], ["S", "4j", 0.5, 0, 0.1725]], "relaxed_in": "r²SCAN", "starting_structure": "a calculated one from the Open Quantum Materials Database"}, "ground_state": {"method": "r²SCAN", "program": "dft", "energy_above_hull_meV_per_atom": 36, "magnetic_order": "none"}, "notes_on_the_results": {"notes": ["The plasma frequency is 4.61 eV along b, 3.83 along a and 3.64 along c, with a root mean square of 4.04. On their own k-mesh, these sums have 0.28 states per eV and atom at the Fermi level.", "The resistivity times λ is 15.3 × 10⁻¹⁶ Ω m² along b, 20.5 along a and 21.3 along c, with a harmonic mean of 18.7.", "The remaining notes are on the crystal's structure and ground state.", "The crystal lies 36 meV per atom above another structure of this formula, one built by analogy with a form of Sc₆C₂OS₃, in space group C2/m."]}, "run_times": {"this_property": ["r²SCAN single point with band energies, 2 runs (6 atoms, 480 k-points): 13 s (bands at 162 k-points) and 22 s (bands at 320 k-points) on 4 vCPUs (AMD EPYC).", "r²SCAN single point with band energies (6 atoms, 480 k-points, bands at 408 k-points): 9 s on 16 vCPUs (AMD EPYC).", "BoltzTraP2, band interpolation and Boltzmann transport, 2 runs (6 atoms, 3 bands): 6 s (408 irreducible k-points) and 7 s (162 irreducible k-points) on 4 vCPUs (AMD EPYC).", "Together these used 5.6 vCPU-minutes."]}}